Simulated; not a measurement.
{"formula": "Nb2V3Si", "space_group": "P6_3/mmc", "property": "optical response and colour of a metal", "method": {"name": "r²SCAN", "program": "dft", "known_error": "In our tests on 21 metals, its reflectance near 633 nm missed the measured one by 4 percentage points in the median, but by 19 to 28 in copper, TiN and AuAl₂, and in an earlier test by 38 in VN."}, "notes": ["The spectrum is that of independent particles, without local fields or spin–orbit coupling. The free electrons' damping isn't calculated, but taken as 0.1 eV. The transitions between bands are smeared by 0.1 eV, and their lifetimes, which would smooth peaks and dips, are left out.", "A reflectance is a flat surface's at normal incidence, and the colour is that of its mirror reflection in daylight. They and ε are means over polarisations. The film is free-standing and has that mean ε, and the sunlight is AM1.5G. The sphere is far smaller than the wavelength, and a value for a range is a mean over photon energy.", "The lowest plasmon is taken as the first energy at which ε₁ rises through zero with an ε₂ under 2, or under 5 if that zero is sharp. The strongest peak of energy loss can lie far higher. Over 8 eV ε₁ often grazes zero, so the plasmon can be many eV wide, and another zero could have counted. Its energy hasn't been tested against measurement."], "structure": {"cell": {"a": 4.899, "c": 8.457}, "sites": [["Nb", "4f", "1/3", "2/3", 0.0609], ["V", "6h", 0.8301, 0.6602, 0.25], ["Si", "2a", 0, 0, 0]], "relaxed_in": "r²SCAN", "starting_structure": "a calculated one from the Alexandria database"}, "values": {"unscreened_plasma_energy_of_free_electrons_eV": 3.61, "least_unscreened_plasma_energy_over_polarisations_eV": 3.26, "polarisation_of_plasmon_and_onset": "along c", "lowest_plasmon_eV": 10.23, "interband_onset_eV": null, "reflectance_percent": {"450 nm": 58, "550 nm": 58, "633 nm": 63, "650 nm": 63}, "permittivity_at_633_nm": {"ε1": -4.3, "ε2": 31}, "interband_ε2": {"0.5 eV": 96, "0.75 eV": 59, "1 eV": 47, "1.25 eV": 42, "1.5 eV": 37, "2 eV": 29, "3 eV": 19, "5 eV": 12}, "plasmonic_quality_−ε1/ε2_at_633_nm": 0.14, "colour_CIELAB": {"L*": 81, "a*": 3, "b*": 2, "C*": 3}, "sunlight_absorbed_by_an_opaque_piece_percent": 37, "daylight_through_a_10_nm_film_percent": 17, "width_of_hyperbolic_range_eV": 0.0, "absorption_of_a_small_sphere_in_water_um2_per_um3": {"400 to 700 nm": 11, "700 to 1350 nm": 3.7}, "mean_interband_ε2_from_800_to_2500_nm": 51}, "ground_state": {"method": "r²SCAN", "program": "dft", "energy_above_hull_meV_per_atom": 30, "magnetic_order": "none"}, "notes_on_the_results": {"notes": ["The free electrons' plasma energy is 3.61 eV (3.3 across c and 4.2 along c). The plasmon is given for light polarised along c, where the crystal conducts best. That polarisation's ε₁ first rises through zero at 0.98 eV, but with an ε₂ of 26 that is too damped to count as a plasmon. The lowest zero that is sharp, or has little loss, is the plasmon at 10.23 eV.", "For light polarised along c, the ε₂ of the transitions between bands is already over 1 at 0.3 eV, the lowest energy that is looked at, so no onset is given. A clear window, in which it stays under 1 just above the plasmon, is looked for only where the plasmon lies under 5 eV.", "At 633 nm, by axis, ε is −6.7 + 32i across c and 0.46 + 28i along c. Depending on the polarisation, it reflects 65% across c and 59% along c, a contrast of 6 points.", "The absorption of a small sphere of it in water has no strong, clear peak between 0.5 and 5 eV, but rises to 45 μm² per μm³ by 5 eV. The sphere's plasmon needs ε₁ near −3.5 and a small ε₂.", "From 0.98 eV to 2.17 eV, ε₁ is negative for one polarisation and positive for another, and that is the widest of several such stretches. But to count as hyperbolic it has to be larger in size than ε₂ in both, and no such range is 0.05 eV wide. Within that stretch it comes nearest at 1.28 eV, where ε is −5.9 + 46i across c and 8.6 + 31i along c."]}, "run_times": {"this_property": ["r²SCAN single point with independent-particle optics (12 atoms, 405 k-points, 175 bands, k·p interpolation between the k-points): 3.5 min on 4 vCPUs (Intel Xeon)."]}}